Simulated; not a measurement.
{"formula": "Rb3RhF6", "space_group": "C2/m", "property": "relaxed structure and formation energy", "method": {"name": "r²SCAN", "program": "dft", "known_error": "On oxides and halides in our tests, it missed measured formation enthalpies by 0.07 eV per atom and volumes by 1% on average. Its competing phases and elements may have used any of our builds. Put on one zero, their energies agreed within 0.13 meV per atom in nine of ten, but about one magnetic run in fifty ended in another state."}, "notes": ["A learned potential took the relaxation's first steps, and DFT finished it. No distortion of lower symmetry was looked for, except any that an order of spins or orbitals brings, so the crystal may be unstable against one.", "The hull is built from a list of measured and predicted phases of these elements, in the same method. Most of those were relaxed by a learned potential and then loosely by DFT, which in a few left the potential's cell as it was.", "In our tests the cohesive energies of 22 transition metals missed by 0.4 eV per atom on average, and a compound carries its elements' errors in proportion.", "A label such as Rb1 counts that element's sites, in the structure's order.", "The formation energy is relative to bcc Rb, fcc Rh and F₂ molecules.", "In our tests on compounds of Rh, Ir, Pd, Pt or Au with oxygen or a halogen, the gap in r²SCAN was typically 30 to 50% narrower than HSE06's, which may itself be too wide."], "caution": "Some of these results are doubtful; see the notes after them.", "structure": {"cell": {"a": 10.83, "b": 6.24, "c": 6.607, "beta": 123.21}, "sites": [["Rb", "2a", 0, 0, 0], ["Rb", "4i", 0.2388, 0, 0.7312], ["Rh", "2d", 0, 0.5, 0.5], ["F", "4i", 0.2942, 0, 0.2094], ["F", "8j", 0.0516, 0.2763, 0.3444]], "relaxed_in": "r²SCAN", "before_relaxation": {"source": "a calculated one from the Alexandria database", "space_group": "P-1", "cell": {"a": 6.343, "b": 6.441, "c": 6.512, "alpha": 62.47, "beta": 61.64, "gamma": 62.15}, "sites": [["Rb", "1a", 0, 0, 0], ["Rb", "2i", 0.2453, 0.2649, 0.2613], ["Rh", "1h", 0.5, 0.5, 0.5], ["F", "2i", 0.2275, 0.6924, 0.3416], ["F", "2i", 0.2631, 0.6312, 0.7885], ["F", "2i", 0.3727, 0.2064, 0.6731]]}}, "values": {"formation_energy_eV_per_atom": -2.604, "energy_above_hull_meV_per_atom": 0, "cohesive_energy_eV_per_atom": 3.9, "band_gap_eV": 2.8, "gap_is_direct": false, "least_direct_gap_eV": 2.82, "density_g_per_cm3": 4.21, "volume_Å3_per_atom": 18.68, "magnetic_order": "none", "dimensions_of_bonding": 3, "is_polar": false, "nearest_neighbours_Å": {"Rh–F": 1.99, "Rb–F": 2.66}, "neighbours": {"Rb1": "6 F (4 at 2.66 and 2 at 2.69 Å) [RbF₆ octahedron, angles 81 to 99°]", "Rb2": "9 F at 2.82 to 3.37 Å [3 more F at 3.81 to 3.85 Å]", "Rh": "6 F at 1.99 Å [RhF₆ octahedron]", "F1": "1 Rh at 1.99 Å and 4 Rb (1 at 2.69, 1 at 2.87 and 2 at 3.19 Å)", "F2": "1 Rh at 1.99 Å and 4 Rb (3 at 2.66 to 2.93 and 1 at 3.37 Å)"}, "shortest_distances_of_other_pairs_Å": {"Rb–Rh": 3.8, "Rb–Rb": 3.86}, "lowest_mixture_of_other_formulas": [{"formula": "Rb2RhF5", "space_group": "P2_12_12_1", "share_of_atoms": 0.8, "formation_energy_eV_per_atom": -2.502, "structure_is_by_analogy": true}, {"formula": "RbF", "space_group": "Fm-3m", "share_of_atoms": 0.2, "formation_energy_eV_per_atom": -2.87, "structure_is_from": "the Materials Project"}], "energy_above_that_mixture_meV_per_atom": -29}, "notes_on_the_results": {"notes": ["The crystal's relaxation moved far from the starting structure.", "The crystal's relaxation began in space group P-1 with 10 atoms in the primitive cell, and ended within 0.03 Å of the higher symmetry of space group C2/m.", "Another structure of this formula, one from Alexandria in space group P2_1/c, lies 1 meV per atom below the crystal, which counts as a tie, and has nearly the same volume.", "No moments survive from a start with parallel spins.", "The band gap is indirect, from the zone-boundary point k = (1, 0, −0.5) to the zone-boundary point k = (1, 0, 0). The least direct gap lies at the zone-boundary point k = (1, 0, 0). Here k is in the reciprocal axes of the conventional cell."]}, "run_times": {"relaxation_and_ground_state": ["The learned potential PET-MAD, first guess at the structure, which DFT may not use (10 atoms): 16 s on 4 vCPUs (AMD EPYC).", "r²SCAN single point (10 atoms, 48 k-points, spin-polarised): 13 s on 4 vCPUs (Intel Xeon).", "r²SCAN relaxation, 2 runs (10 atoms): 16 s (48 k-points, 14 steps) and 22 s (6×6×6 k-mesh, 2 steps) on 16 vCPUs (Intel Xeon).", "r²SCAN single point with band energies (10 atoms, 48 k-points, bands at 228 k-points): 8 s on 16 vCPUs (Intel Xeon).", "r²SCAN single point with band energies, 2 runs (10 atoms, 48 k-points): 14 s (bands at 88 k-points) and 14 s (bands at 45 k-points) on 4 vCPUs (Intel Xeon).", "Together these used 16 vCPU-minutes."]}}